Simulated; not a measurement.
{"film": "amorphous In–Ga–Zn oxide (In:Ga:Zn = 4:2:3)", "defect": "an oxygen vacancy", "method": "Plane-wave PAW DFT in VASP 6.6.1, with the potentials In_d, Ga_d_GW, Zn, O and H, at 450 eV, in a periodic amorphous cell of about 72 metal atoms, made self-consistent at the one k-point (¼, ¼, ¼). Each run begins with a rough one in PBEsol, which in a charged cell gives a BRMIX warning, as it starts from neutral atoms. Every run is a single point at a structure that r²SCAN relaxed in our DFT code, in a cell that a learned potential had quenched. A defect's structure is a minimum from a search about one site. It needn't be the lowest there, nor its charge the stable one. The cell has one defect for about 100 O, and a uniform background cancels any charge. Its O are matched to the perfect film's by the least movement, which also names any vacant site, and a distance from the defect is from the nearest of that site and its H. The O K edge is the absorption of X-rays by one O's 1s electron, in the dipole approximation, as the mean of three polarisations. The cell is made self-consistent, without spin, with a whole 1s electron or half of one taken from that O and from the cell, in the meta-GGA r²SCAN or LAK. With that density held, the empty levels are found at four special k-points. A line's energy is its level, plus the cost in total energy of the whole hole in the same functional, plus one constant for each method, which puts crystalline ZnO's highest peak at 537.6 eV, the median of seven published spectra, which span 1.1 eV. Lines are Gaussians, 1 eV wide at half height, and there are no vibrations or excitations of a second electron. Everything is for 528 to 548 eV. The edge is where the cross-section first reaches 0.25 Mb, the mean energy is weighted by it, and a peak is a maximum that stands out by 3% of the highest. An initial-state shift is the depth of r²SCAN's 1s level with no hole, less the mean in the perfect cell. For that, the levels of the half of the atoms that lie furthest from the defect are aligned with the perfect cell's. The O is the hydroxyl's, or at a vacancy the one within 4 Å whose level the vacancy changes most, up or down. It's compared with the O at the same site of the perfect film. A film's spectrum would be the mean over all its O. In, Ga and Zn count as bonded to O within 2.65, 2.35 and 2.5 Å, and to H within 2.45, 2.2 and 2.25, and H to O within 1.3.", "film's_making": "The film is modelled by 6 cubic, periodic and stoichiometric cells of 168 atoms, with no surface and no hydrogen of their own. A learned potential cooled each from a melt, at 10 K/ps from 1,900 to 700 K, at no pressure. 2 more of this film's cells were dropped for beginning to crystallise. r²SCAN relaxed the cells to zero pressure, though a cube keeps a shear stress of about 1 GPa, and aged them: it put a vacancy (neutral, and +2) or a proton at each O, or a hydride beside each metal atom, relaxed, undid that and relaxed again, and kept any form that was over 0.04 eV lower with no O–O or metal–metal bond. A wider search can still find lower ones. A sputtered or ALD film isn't made so, and its structure may differ.", "known_errors": "At three sites in r²SCAN with a whole hole, a 3×3×3 mesh in place of the four k-points changed the cross-section by 1% on average, and moved the edge and peaks by at most 0.1 eV, though a faint peak can come or go. No larger cell was tried, and no second code has repeated a spectrum.", "lab_check": "Six measured peaks of crystalline β-Ga₂O₃, In₂O₃ and Mg(OH)₂ were compared with our nearest ones. On the scale that we had fixed beforehand, from the highest peaks of ZnO and MgO, r²SCAN's with a whole hole were 1.0 eV off on average, or 30% of the peaks' spacing, which misses our bar of 15%. That matched different peaks of MgO, so after seeing the spectra we set the scale here on ZnO alone. On it the miss is 0.5 eV (15%) with a whole hole in either functional, which is no fresh test. Half a hole does as well on the oxides, but gives no separate first peak in the hydroxide. The heights weren't checked, and we found no measured spectrum of a film like these or of a defect.", "series": "O K edges: oxygen vacancies in amorphous In–Ga–Zn oxide (In:Ga:Zn = 4:2:3)", "cell": {"name": "cell 5, site 96", "atoms_with_no_defect": "In32 Ga16 Zn24 O96", "side_Å": 12.91, "film's_density_g/cm³": 6.04}, "charge": "0", "metals_about_the_vacant_site_in_the_perfect_film": "In2Ga", "atoms_within_4_Å_of_the_defect_or_described_below,_by_their_numbers_in_this_cell,_xyz_in_Å": "the vacant site: 0.00 0.00 0.00; Ga 39: 1.33 0.18 0.54; In 19: -0.80 1.54 -0.60; In 16: -0.67 -2.17 0.40; O 96: 1.42 -1.67 0.87; O 162: 0.89 0.79 2.33; Zn 71: -1.05 0.38 2.42; O 76: -2.20 1.29 1.06; O 154: 2.32 -0.53 -1.43; O 106: 0.12 -2.46 -1.69; O 113: -2.38 0.54 -1.77; O 166: -0.78 -1.63 2.52; O 89: 0.76 2.32 -2.06; O 99: 2.86 1.41 0.42; O 97: -2.72 -1.79 0.33; O 161: 0.84 3.18 0.64; Zn 50: 2.14 -2.44 -1.05; O 121: -0.18 -0.01 -3.54; In 17: 1.76 0.66 -3.04; Ga 35: 2.15 2.76 -0.78; In 6: -3.69 0.05 -0.15; Ga 44: 1.20 2.61 2.44; Ga 45: -0.43 -1.80 -3.30", "about_this_form": ["In r²SCAN this form's highest filled level lies 0.3 to 0.7 eV under the conduction edge. "], "O": "atom 161", "is": "the most changed O within 4 Å", "neighbours_(and_how_many_O_each_metal_has)": "Ga at 1.92 Å (4 O), Zn at 1.94 Å (4 O), Ga at 1.98 Å (5 O), In at 2.63 Å (5 O)", "from_the_defect_Å": 3.35, "in_the_perfect_film": "Ga at 1.96 Å (4 O), Zn at 2.00 Å (4 O), Ga at 2.01 Å (5 O), In at 2.40 Å (6 O)", "moved_from_there_Å": 0.18, "initial-state_shift_in_r²SCAN_eV": -0.05, "of_which_the_change_from_the_perfect_film_eV": -0.37, "absorption_in_the_perfect_film": {"cross-section_in_Mb_at_every_0.5_eV_from_528_eV": {"r²SCAN, whole hole": "0.00 0.00 0.00 0.00 0.00 0.00 0.01 0.05 0.14 0.28 0.42 0.71 1.18 1.41 1.21 0.89 0.70 0.66 0.67 0.68 0.80 0.97 0.89 0.74 0.70 0.66 0.57 0.48 0.44 0.43 0.40 0.31 0.26 0.25 0.25 0.25 0.26 0.26 0.26 0.29 0.30", "r²SCAN, half a hole": "0.00 0.00 0.00 0.00 0.00 0.02 0.05 0.11 0.19 0.26 0.36 0.63 1.00 1.26 1.27 1.08 0.88 0.79 0.76 0.78 0.99 1.15 1.04 0.96 0.96 0.89 0.77 0.69 0.66 0.61 0.48 0.38 0.34 0.32 0.30 0.30 0.30 0.30 0.32 0.33 0.32", "LAK, whole hole": "0.00 0.00 0.00 0.00 0.00 0.00 0.01 0.05 0.15 0.28 0.43 0.73 1.20 1.40 1.16 0.83 0.66 0.64 0.65 0.65 0.76 0.93 0.86 0.71 0.68 0.64 0.55 0.47 0.43 0.41 0.39 0.32 0.26 0.25 0.25 0.24 0.25 0.25 0.26 0.28 0.29"}, "peaks_in_eV_(and_Mb)": {"r²SCAN, whole hole": "534.5 (1.41), 538.6 (0.97)", "r²SCAN, half a hole": "534.7 (1.30), 538.5 (1.15)", "LAK, whole hole": "534.4 (1.40), 538.6 (0.94)"}, "edge_eV": {"r²SCAN, whole hole": 532.4, "r²SCAN, half a hole": 532.43, "LAK, whole hole": 532.38}, "mean_energy_eV": {"r²SCAN, whole hole": 538.38, "r²SCAN, half a hole": 538.72, "LAK, whole hole": 538.36}}, "absorption_with_the_defect": {"cross-section_in_Mb_at_every_0.5_eV_from_528_eV": {"r²SCAN, whole hole": "0.00 0.00 0.00 0.00 0.00 0.02 0.05 0.10 0.19 0.30 0.43 0.61 0.86 1.14 1.18 0.95 0.80 0.77 0.72 0.71 0.84 0.89 0.79 0.74 0.71 0.61 0.54 0.52 0.48 0.45 0.38 0.32 0.31 0.29 0.27 0.27 0.28 0.30 0.33 0.34 0.34", "r²SCAN, half a hole": "0.00 0.00 0.00 0.01 0.02 0.06 0.09 0.15 0.24 0.30 0.37 0.50 0.75 1.07 1.17 1.05 0.95 0.87 0.79 0.83 0.96 1.01 1.00 1.00 0.91 0.82 0.78 0.73 0.67 0.56 0.46 0.42 0.39 0.35 0.33 0.33 0.34 0.37 0.39 0.37 0.36", "LAK, whole hole": "0.00 0.00 0.00 0.00 0.00 0.02 0.06 0.11 0.19 0.30 0.44 0.63 0.89 1.12 1.11 0.89 0.77 0.76 0.69 0.67 0.80 0.84 0.75 0.71 0.68 0.58 0.52 0.50 0.46 0.43 0.37 0.32 0.31 0.29 0.27 0.26 0.27 0.30 0.32 0.33 0.33"}, "peaks_in_eV_(and_Mb)": {"r²SCAN, whole hole": "534.8 (1.20), 538.3 (0.89)", "r²SCAN, half a hole": "534.9 (1.17), 538.4 (1.01)", "LAK, whole hole": "534.7 (1.16), 538.3 (0.85)"}, "edge_eV": {"r²SCAN, whole hole": 532.3, "r²SCAN, half a hole": 532.1, "LAK, whole hole": 532.27}, "mean_energy_eV": {"r²SCAN, whole hole": 538.58, "r²SCAN, half a hole": 538.88, "LAK, whole hole": 538.56}}, "change_from_the_perfect_film_eV": {"edge": {"r²SCAN, whole hole": -0.1, "r²SCAN, half a hole": -0.34, "LAK, whole hole": -0.11}, "mean energy": {"r²SCAN, whole hole": 0.2, "r²SCAN, half a hole": 0.16, "LAK, whole hole": 0.2}}, "run_times": ["r²SCAN ground state, with core levels and field gradients, in VASP, 2 runs (167 to 168 atoms): 479 to 657 s each on 16 vCPUs (AMD EPYC, Intel Xeon).", "r²SCAN single point with a core hole, and its absorption at that density, in VASP, 2 runs (167 to 168 atoms): 1,466 to 2,352 s each on 16 vCPUs (AMD EPYC, Intel Xeon).", "r²SCAN single point with half a core hole, and its absorption at that density, in VASP, 2 runs (167 to 168 atoms): 2,389 to 2,472 s each on 16 vCPUs (AMD EPYC, Intel Xeon).", "LAK single point with a core hole, and its absorption at that density, in VASP, 2 runs (167 to 168 atoms): 1,502 to 2,642 s each on 16 vCPUs (AMD EPYC).", "LAK ground state, with core levels and field gradients, in VASP, 2 runs (167 to 168 atoms): 672 to 897 s each on 16 vCPUs (AMD EPYC, Intel Xeon)."]}